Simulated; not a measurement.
{"formula": "KAgCr2O7", "space_group": "Pnma", "property": "band gap", "method": {"name": "HSE06, without phonons or spin–orbit coupling, but for the values that name the coupling", "program": "dft", "known_error": "We have no test on chromates, and in our tests on 35 oxides of other early transition metals with wide gaps, HSE06 lay 1.0 eV above the measured edge of absorption on average."}, "notes": ["The chromate ion also absorbs light below this gap, by an excitation within the ion, so the gap is no edge of absorption.", "Coordinates of k are in the reciprocal axes of the conventional cell."], "values": {"band_gap_eV": 2.49, "gap_type": "direct", "valence_top_at": "zone-boundary point k = (0, 0.5, 0)", "conduction_bottom_at": "zone-boundary point k = (0, 0.5, 0)", "least_direct_gap_eV": 2.49, "band_gap_with_spin_orbit_eV": 2.47}, "structure": {"cell": {"a": 15.179, "b": 5.82, "c": 7.446}, "sites": [["K", "4c", 0.2106, 0.25, 0.1455], ["Ag", "4c", 0.4512, 0.25, 0.3437], ["Cr", "4c", 0.1462, 0.25, 0.6766], ["Cr", "4c", 0.4425, 0.25, 0.8064], ["O", "4c", 0.0418, 0.25, 0.5725], ["O", "4c", 0.223, 0.25, 0.5305], ["O", "4c", 0.3615, 0.25, 0.9424], ["O", "8d", 0.057, 0.5208, 0.1794], ["O", "8d", 0.1513, 0.0223, 0.8033]], "relaxed_in": "r²SCAN", "starting_structure": "a measured one from the Crystallography Open Database"}, "ground_state": {"method": "r²SCAN", "program": "dft", "energy_above_hull_meV_per_atom": 0, "band_gap_eV": 1.58, "magnetic_order": "none"}, "notes_on_the_results": {"notes": ["The gap with spin–orbit coupling is HSE06's, less the 0.02 eV that the coupling takes from the gap in r²SCAN on this structure."]}, "run_times": {"this_property": ["HSE06 single point with band energies (44 atoms, 18 k-points, bands at 7 k-points): 34 s on 32 vCPUs (AMD EPYC).", "r²SCAN+SOC single point with band energies (44 atoms, 18 k-points, with a search for the band edges over many further k-points): 49 s on 16 vCPUs (AMD EPYC).", "Together these used 31 vCPU-minutes.", "Of these, the runs added for a study of the band edges with spin–orbit coupling (methods run: r²SCAN+SOC) used 13 vCPU-minutes.", "A calculation may also rest on runs that weren't added for it."]}}